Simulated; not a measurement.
{"formula": "Ag5Zn2", "space_group": "C2/c", "property": "orbital make-up of the electronic states", "method": {"name": "r²SCAN, with Löwdin's projections of the states", "program": "our DFT code", "known_error": "In our tests on 61 crystals, our DFT code and VASP agreed within 0.05 eV on a centre and 1 point on a share nine times in ten, but another choice of orbitals often changes a share by 10 to 60% of itself, and typically moves a centre by 0.1 eV, or by 0.3 for an early metal's d and 0.7 for a metal's p."}, "notes": ["Our DFT code projects the states on free atoms' orbitals, made orthogonal by Löwdin's method, and our own script averages over energy, so counts and shares are approximate.", "A shell's centre is the mean energy of the middle 80% of its filled states, over all its element's atoms, and its marks are the means around their 10% and 90% points. Its count includes its share of the bonds, so a formally empty shell has one too.", "In our tests against measurement (in arXiv:1505.05245 and arXiv:2007.11150), r²SCAN put the d states of Zn and Cd 1.6 to 3.2 eV too high.", "Energies are from the Fermi level, and states are counted down to −12 eV, or −17 for Zn 3d. A shell may have gaps between its marks, so its centre is a mean and needn't be a level. Weight in a distant band can pull a mark far out, and the centre too.", "Densities of states are of both spins, and are converged to about 5%, except beside narrow peaks and in dips. Those at the Fermi level are averaged over about 0.1 eV, so beside a steep edge they take in its tail."], "caution": "Some of these results are doubtful; see the notes after them.", "values": {"filled_shells": {"Ag 4d": {"electrons_per_atom": 9.9, "centre_eV": -5.06, "lower_mark_eV": -6.4, "upper_mark_eV": -3.8}, "Zn 3d": {"electrons_per_atom": 10.0, "centre_eV": -7.73, "lower_mark_eV": -7.9, "upper_mark_eV": -7.0}}, "states_at_the_fermi_level_per_eV_per_atom": 0.24, "mean_states_per_eV_per_atom_in_ranges_from_the_fermi_level": {"−1.5 to 0 eV": 0.27, "−0.3 to 0 eV": 0.24, "0 to 0.3 eV": 0.26, "0 to 1.5 eV": 0.26}, "shares_at_the_fermi_level_percent": {"Ag 4d": 10, "the rest": 90}, "states_at_the_fermi_level_per_eV_per_atom_of_its_element": {"Ag 4d": 0.034, "Zn 3d": 0.004}}, "structure": {"cell": {"a": 12.714, "b": 4.857, "c": 7.422, "beta": 93.94}, "sites": [["Ag", "4e", 0, 0.1898, 0.25], ["Ag", "8f", 0.1348, 0.1776, 0.9618], ["Ag", "8f", 0.2164, 0.332, 0.3219], ["Zn", "8f", 0.074, 0.3234, 0.6068]], "relaxed_in": "r²SCAN", "starting_structure": "a calculated one from the Alexandria database"}, "ground_state": {"method": "r²SCAN", "program": "our DFT code", "energy_above_hull_meV_per_atom": 18, "magnetic_order": "none"}, "notes_on_the_results": {"notes": ["Within 1.5 eV of the Fermi level the density of states, per eV and atom and averaged over about 0.1 eV, is highest (0.30) at −0.90 eV. Within 1.5 eV of the Fermi level it is lowest (0.23) at +1.45 eV.", "The rest of the states lies in shells that aren't named, such as most elements' outer s, or in no orbital, as between the atoms. At the Fermi level it is so large that the named shells are a poor description. Most metals' empty p shells aren't projected on, so their neighbours' counts and shares take in part of that weight."]}, "run_times": {"this_property": ["Our DFT code, r²SCAN single point with density of states (14 atoms, 320 k-points, 2,025-point k-mesh for the density of states): 90 s on 16 vCPUs (AMD EPYC)."]}}